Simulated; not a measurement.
{"material": "amorphous LiTaO₃", "nominal_atomic_percent": {"Li": 20.0, "O": 60.0, "Ta": 20.0}, "how_its_cells_were_made": "The learned potential PET-MAD-S 1.6 cooled 6 melts of about 100 atoms (starting temperature 4300 to 4500 K) at 120 K/ps, with its pressure corrected to DFT's, to 45% of their starting temperature, and then to 300 K in a few ps. VASP, in r²SCAN+rVV10 without spin, then relaxed each glass's atoms and volume at 0 K. Springs kept the hot anions from pairing. So fast a quench leaves more disorder than a real glass has, and the composition may really crystallise or unmix.", "cell": "Number 1 of 6. One cell's values scatter about the glass's.", "atoms_in_the_cell": {"Li": 20, "O": 60, "Ta": 20}, "structure": {"method": "A learned potential's quench, last relaxed in r²SCAN+rVV10 by our DFT code.", "cubic_cell_side_angstrom": 10.671, "positions_angstrom": {"Li": [[1.66, 3.12, 1.05], [5.44, 3.62, 4.08], [6.46, 8.5, 6.18], [6.84, 9.79, 8.36], [1.76, 8.96, 2.22], [1.91, 5.53, 7.43], [4.54, 4.95, 0.26], [4.35, 1.63, 5.48], [6.36, 6.22, 2.99], [9.12, 1.3, 8.55], [6.9, 1.54, 3.16], [4.31, 10.27, 6.5], [4.36, 7.4, 0.77], [1.51, 1.11, 6.65], [9.44, 6.03, 8.31], [9.75, 4.73, 2.41], [10.35, 2.69, 5.85], [4.94, 4.54, 6.75], [6.56, 6.26, 9.03], [1.76, 0.9, 3.27]], "O": [[2.23, 3.65, 7.65], [3.38, 1.06, 7.26], [6.87, 4.83, 7.37], [0.64, 1.64, 1.95], [6.5, 5.14, 4.61], [4.02, 9.15, 9.66], [0.83, 10.02, 6.21], [9.23, 5.19, 4.13], [3.97, 3.41, 5.38], [7.32, 1.8, 7.86], [8.79, 3.08, 2.18], [10.39, 3.15, 10.63], [9.03, 3.91, 8.56], [7.79, 2.48, 10.5], [9.17, 6.06, 6.45], [8.25, 8.94, 10.62], [3.29, 8.75, 6.96], [6.3, 10.32, 3.25], [2.16, 7.35, 8.89], [5.93, 3.07, 2.25], [6.3, 10.67, 0.16], [10.54, 8.0, 0.0], [8.84, 0.39, 5.02], [1.01, 9.97, 8.93], [4.49, 5.94, 2.08], [3.02, 8.07, 3.52], [6.03, 7.99, 7.99], [7.76, 5.56, 1.64], [6.37, 4.5, 10.26], [9.67, 8.11, 4.8], [6.2, 1.94, 4.94], [0.86, 6.41, 3.35], [3.18, 5.72, 4.49], [2.3, 7.44, 1.12], [5.32, 8.8, 1.55], [0.61, 9.99, 3.33], [5.07, 3.27, 8.36], [5.08, 8.22, 4.87], [7.98, 8.03, 2.22], [2.22, 5.07, 0.68], [1.38, 2.09, 4.94], [1.44, 7.34, 5.97], [4.64, 6.42, 9.81], [1.97, 2.61, 9.84], [10.33, 5.81, 0.92], [3.81, 0.07, 4.57], [2.26, 4.01, 2.95], [9.83, 0.5, 10.27], [10.32, 8.01, 8.03], [3.98, 6.29, 6.94], [8.49, 3.0, 5.75], [3.4, 10.39, 1.93], [0.02, 2.05, 7.65], [8.71, 10.13, 8.05], [8.23, 6.49, 9.74], [4.05, 1.31, 10.11], [6.29, 10.35, 6.51], [8.46, 0.38, 1.95], [0.87, 4.78, 5.7], [0.6, 5.35, 8.96]], "Ta": [[1.33, 8.69, 7.64], [4.52, 9.53, 3.43], [2.25, 3.73, 4.83], [10.51, 6.32, 4.95], [7.23, 3.76, 1.2], [8.81, 7.01, 0.68], [7.94, 4.77, 5.68], [7.22, 3.48, 8.8], [9.74, 1.74, 1.1], [0.47, 3.37, 8.87], [3.37, 7.37, 5.38], [7.36, 1.12, 6.05], [7.23, 9.67, 1.6], [3.45, 2.38, 8.52], [9.74, 9.49, 9.41], [4.43, 10.4, 0.28], [4.3, 7.58, 8.45], [2.69, 5.97, 2.48], [10.28, 9.85, 4.8], [1.17, 6.46, 10.5]]}}, "density": {"method": "The volume that VASP's r²SCAN+rVV10 gave after the learned potential's quench.", "known_error": "It was 4% from the measured density (root mean square) in 45 oxide glasses and dense films.", "g_per_cm3": 6.45}, "thermal_conductivity": {"method": "Calculated by the harmonic theory of Allen and Feldman, in r²SCAN+rVV10 without spin, by our plane-wave PAW DFT code. That relaxed the cell's atoms again at its volume, to 0.003 eV/Å, and found its force constants by perturbation theory, at 500 eV and Γ. They were interpolated to 4×4×4 wavevectors, with the long-ranged forces of the Born charges. A mode's diffusivity sums its couplings to the others by the heat flux, and we gave that sum's delta function a Gaussian's standard deviation of 1.2 meV, which is four spacings of the lower half of the modes. The modes have Bose–Einstein statistics, and the structure is frozen at every temperature. Anharmonicity, the long free paths of sound waves, any electrons' heat and a film's interfaces are left out.", "known_error": "It usually reads low, and it failed its check on films. For about 55 bulk oxide glasses at room temperature, it gave a median 0.8 of the measured value, and 0.65 to 1.1 for eight in ten. About a quarter of those were measured as diffusivities, which we multiplied by our own heat capacities. For 19 oxide and nitride films the median was 0.8 too, but that range was 0.5 to 1.6, and it predicted the changes between one laboratory's films no better than assuming none. In–Zn and In–Ga–Zn oxides read 0.45 to 0.75, and no oxide of Hf or Zr could be checked. Other temperatures are nearly unchecked, and the cold values can be much lower still, as Si₃N₄'s was at 100 K.", "at_300_k_w_per_m_k": 0.711, "along_x_y_and_z_at_300_k_w_per_m_k": [0.694, 0.719, 0.719], "by_temperature_w_per_m_k": {"100 K": 0.337, "150 K": 0.478, "200 K": 0.582, "250 K": 0.657, "300 K": 0.711, "400 K": 0.779, "500 K": 0.818, "600 K": 0.841}}, "dielectric_response": {"method": "Perturbation theory in r²SCAN+rVV10 by our DFT code, on a shifted 2×2×2 mesh, with the ions' part from the harmonic modes at Γ. One soft mode can dominate that part in a cell.", "known_error": "These weren't themselves checked against measurements. In 356 oxide cells both constants were a median 2% above those of a method in VASP, whose static constant erred by about 25% against measured oxides. That one was 1.6 to 1.8 times too high for five of nine films with much La or Zr, and only 0.4 to 0.6 of the four highest measured constants, those of Nb₂O₅, SrTa₂O₆, LaLuO₃ and a bismuth borate.", "electronic_dielectric_constant": 3.66, "static_dielectric_constant": 16.1, "mean_born_charges_e": {"Li": 1.16, "O": -2.15, "Ta": 5.29}}, "run_times": ["r²SCAN+rVV10 relaxation, perturbation theory with a field and Allen–Feldman sums in our DFT code (100 atoms): 488 s on 16 vCPUs (AMD EPYC)."]}